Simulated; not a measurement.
{"material": "amorphous In₀.₈Y₀.₂O₁.₅ on GaN", "family": "amorphous insulators on GaN and silicon carbide", "design": {"channel": "GaN", "host": "In", "guest": "Y", "share": 0.2, "nitrogen": 0}, "what": "one periodic stack of amorphous In₀.₈Y₀.₂O₁.₅ and GaN(0001), with two interfaces", "formula": "Ga120In40Y10H18N120O84", "method": "Quenched from the melt with the learned potential PET-MAD, and partly relaxed in r²SCAN with the channel's inner planes held. The barriers use this stack's line-up, HSE06 edges for the channel, and dielectric-dependent PBE0 edges for the vibrating glass. The channel is two mirrored halves, whose backs are capped with hydrogen and face each other across a gap.", "check_against_measurements": {"summary": "Barriers for holes were compared with 18 photoemission values from three groups, mostly of simple oxides on GaN. A change of insulator within one group's values was 0.63 eV off, against 1.03 eV for predicting no change, but among the metal oxides alone it was hardly better than predicting no change. Barriers for electrons failed the same check (1.6 eV off, no better than no change), and oxynitrides, the interface's own dipole and the other properties are unchecked.", "properties": {"barrier for holes": {"bar": "missed, with an error in a change of 0.63 eV, where 0.5 was allowed and predicting no change gives 1.03", "least_change_taken_as_resolved": "0.65 eV"}}, "failed": {"barrier for electrons": "an error in a change of 1.63 eV, against a bar of 0.50 and 1.60 for predicting no change"}}, "known_limit": "Against 12 measured cases on GaN and SiC, ten of this method's conduction edges were within about 0.8 eV, as often high as low. MgO's was about 3 eV too low, and that of an oxide of Al and Ti 1.5 eV too high. So a change in the barrier for electrons between insulators was no better than predicting none.", "caveats": ["By our own rule, a cell is partly crystallised if its cations' strongest Bragg peak is over half a perfect crystal's. Glassy ones have 0.15 to 0.4 of it, and some lie between.", "The hybrid's gaps of these glasses can miss those of real films by about 2 eV either way. Silica's is 9.9 eV against a measured 8.9 (Afanas'ev and Stesmans, 2000), and MgO's barriers on GaN are 2.3 eV for holes and 0.1 for electrons, against a measured 1.2 and 2.8 (Supardan and colleagues, 2019)."], "quench_ps": 13.8, "partly_crystallised": false, "strongest_bragg_peak_of_the_cations": 0.219, "barriers_ev": {"electrons": -1.377, "holes": 1.308}, "r2scan_gap_at_one_k_point_ev": 1.12, "largest_force_left_ev_angstrom": 0.114, "structure_from_learned_potential": {"lattice_angstrom": [[9.567, 5.524, 0.0], [-9.567, 5.524, 0.0], [0.0, 0.0, 47.713]], "sites_fractional": [["Ga", 0.9987, 0.5026, 0.5878], ["Ga", 0.1639, 0.8365, 0.5883], ["Ga", 0.9989, 0.0049, 0.5891], ["Ga", 0.1634, 0.3351, 0.5887], ["Ga", 0.3322, 0.6704, 0.5886], ["Ga", 0.3318, 0.1721, 0.5892], ["Ga", 0.4965, 0.5032, 0.5875], ["Ga", 0.6687, 0.8361, 0.5901], ["Ga", 0.4982, 0.0026, 0.588], ["Ga", 0.6634, 0.3335, 0.5866], ["Ga", 0.8309, 0.6675, 0.5878], ["Ga", 0.8294, 0.167, 0.5891], ["N", 0.1665, 0.6706, 0.5747], ["N", 0.3319, 0.0039, 0.5752], ["N", 0.1654, 0.1703, 0.5749], ["N", 0.3292, 0.5023, 0.575], ["N", 0.4999, 0.8361, 0.5754], ["N", 0.497, 0.3363, 0.5743], ["N", 0.6648, 0.6686, 0.5746], ["N", 0.8325, 0.0029, 0.575], ["N", 0.6638, 0.1669, 0.5743], ["N", 0.8316, 0.5011, 0.5743], ["N", 0.9974, 0.8359, 0.575], ["N", 0.9971, 0.334, 0.575], ["Ga", 0.1669, 0.6673, 0.534], ["Ga", 0.3333, 0.0007, 0.5342], ["Ga", 0.1665, 0.167, 0.5341], ["Ga", 0.3325, 0.5001, 0.534], ["Ga", 0.5005, 0.8337, 0.5343], ["Ga", 0.4991, 0.3334, 0.5337], ["Ga", 0.6665, 0.6673, 0.534], ["Ga", 0.8332, 0.0002, 0.5343], ["Ga", 0.6666, 0.1663, 0.5337], ["Ga", 0.8334, 0.5003, 0.5336], ["Ga", 0.9997, 0.834, 0.5341], ["Ga", 0.9995, 0.333, 0.5341], ["N", 0.0, 0.5, 0.5202], ["N", 0.1667, 0.8333, 0.5202], ["N", 0.0, 0.0, 0.5202], ["N", 0.1667, 0.3333, 0.5202], ["N", 0.3333, 0.6667, 0.5202], ["N", 0.3333, 0.1667, 0.5202], ["N", 0.5, 0.5, 0.5202], ["N", 0.6667, 0.8333, 0.5202], ["N", 0.5, 0.0, 0.5202], ["N", 0.6667, 0.3333, 0.5202], ["N", 0.8333, 0.6667, 0.5202], ["N", 0.8333, 0.1667, 0.5202], ["Ga", 0.0, 0.5, 0.4792], ["Ga", 0.1667, 0.8333, 0.4792], ["Ga", 0.0, 0.0, 0.4792], ["Ga", 0.1667, 0.3333, 0.4792], ["Ga", 0.3333, 0.6667, 0.4792], ["Ga", 0.3333, 0.1667, 0.4792], ["Ga", 0.5, 0.5, 0.4792], ["Ga", 0.6667, 0.8333, 0.4792], ["Ga", 0.5, 0.0, 0.4792], ["Ga", 0.6667, 0.3333, 0.4792], ["Ga", 0.8333, 0.6667, 0.4792], ["Ga", 0.8333, 0.1667, 0.4792], ["N", 0.1667, 0.6667, 0.4658], ["N", 0.3333, 1.0, 0.4658], ["N", 0.1667, 0.1667, 0.4658], ["N", 0.3333, 0.5, 0.4658], ["N", 0.5, 0.8333, 0.4658], ["N", 0.5, 0.3333, 0.4658], ["N", 0.6667, 0.6667, 0.4658], ["N", 0.8333, 1.0, 0.4658], ["N", 0.6667, 0.1667, 0.4658], ["N", 0.8333, 0.5, 0.4658], ["N", 0.0, 0.8333, 0.4658], ["N", 1.0, 0.3333, 0.4658], ["Ga", 0.1667, 0.6667, 0.4248], ["Ga", 0.3333, 1.0, 0.4248], ["Ga", 0.1667, 0.1667, 0.4248], ["Ga", 0.3333, 0.5, 0.4248], ["Ga", 0.5, 0.8333, 0.4248], ["Ga", 0.5, 0.3333, 0.4248], ["Ga", 0.6667, 0.6667, 0.4248], ["Ga", 0.8333, 1.0, 0.4248], ["Ga", 0.6667, 0.1667, 0.4248], ["Ga", 0.8333, 0.5, 0.4248], ["Ga", 0.0, 0.8333, 0.4248], ["Ga", 1.0, 0.3333, 0.4248], ["N", 0.0, 0.5, 0.4113], ["N", 0.1667, 0.8333, 0.4113], ["N", 0.0, 0.0, 0.4113], ["N", 0.1667, 0.3333, 0.4113], ["N", 0.3333, 0.6667, 0.4113], ["N", 0.3333, 0.1667, 0.4113], ["N", 0.5, 0.5, 0.4113], ["N", 0.6667, 0.8333, 0.4113], ["N", 0.5, 0.0, 0.4113], ["N", 0.6667, 0.3333, 0.4113], ["N", 0.8333, 0.6667, 0.4113], ["N", 0.8333, 0.1667, 0.4113], ["Ga", 0.0, 0.5, 0.3703], ["Ga", 0.1667, 0.8333, 0.3703], ["Ga", 0.0, 0.0, 0.3703], ["Ga", 0.1667, 0.3333, 0.3703], ["Ga", 0.3333, 0.6667, 0.3703], ["Ga", 0.3333, 0.1667, 0.3703], ["Ga", 0.5, 0.5, 0.3703], ["Ga", 0.6667, 0.8333, 0.3703], ["Ga", 0.5, 0.0, 0.3703], ["Ga", 0.6667, 0.3333, 0.3703], ["Ga", 0.8333, 0.6667, 0.3703], ["Ga", 0.8333, 0.1667, 0.3703], ["N", 0.1667, 0.6667, 0.3569], ["N", 0.3333, 1.0, 0.3569], ["N", 0.1667, 0.1667, 0.3569], ["N", 0.3333, 0.5, 0.3569], ["N", 0.5, 0.8333, 0.3569], ["N", 0.5, 0.3333, 0.3569], ["N", 0.6667, 0.6667, 0.3569], ["N", 0.8333, 1.0, 0.3569], ["N", 0.6667, 0.1667, 0.3569], ["N", 0.8333, 0.5, 0.3569], ["N", 0.0, 0.8333, 0.3569], ["N", 1.0, 0.3333, 0.3569], ["H", 0.3333, 1.0, 0.3355], ["H", 0.1667, 0.1667, 0.3355], ["H", 0.3333, 0.5, 0.3355], ["H", 0.5, 0.8333, 0.3355], ["H", 0.6667, 0.6667, 0.3355], ["H", 0.6667, 0.1667, 0.3355], ["H", 0.8333, 0.5, 0.3355], ["H", 0.0, 0.8333, 0.3355], ["H", 1.0, 0.3333, 0.3355], ["Ga", 0.0041, 0.5019, 0.0011], ["Ga", 0.1662, 0.8348, 0.9999], ["Ga", 0.0, 0.0008, 0.9984], ["Ga", 0.1683, 0.3357, 0.9986], ["Ga", 0.334, 0.6669, 1.0], ["Ga", 0.3313, 0.1642, 0.0015], ["Ga", 0.5002, 0.4986, 0.0008], ["Ga", 0.6694, 0.836, 0.9986], ["Ga", 0.4994, 0.0003, 0.0013], ["Ga", 0.6695, 0.3339, 0.0009], ["Ga", 0.8342, 0.672, 0.9997], ["Ga", 0.8377, 0.1692, 0.9997], ["N", 0.1694, 0.6699, 0.0137], ["N", 0.3325, 0.9993, 0.0145], ["N", 0.1643, 0.167, 0.0129], ["N", 0.3337, 0.5002, 0.0134], ["N", 0.5018, 0.8325, 0.0133], ["N", 0.5008, 0.3318, 0.0137], ["N", 0.6665, 0.668, 0.0132], ["N", 0.8351, 0.0002, 0.013], ["N", 0.6696, 0.1679, 0.0135], ["N", 0.8355, 0.504, 0.013], ["N", 0.0006, 0.8368, 0.0132], ["N", 0.0022, 0.3349, 0.0138], ["Ga", 0.1675, 0.6675, 0.0544], ["Ga", 0.3332, 0.9996, 0.0547], ["Ga", 0.1656, 0.1667, 0.0539], ["Ga", 0.3329, 0.4998, 0.0541], ["Ga", 0.5006, 0.8328, 0.0541], ["Ga", 0.5002, 0.3331, 0.0545], ["Ga", 0.6669, 0.6673, 0.054], ["Ga", 0.8337, 0.9997, 0.0538], ["Ga", 0.6675, 0.1668, 0.0543], ["Ga", 0.8338, 0.5009, 0.0541], ["Ga", 0.0003, 0.8342, 0.0541], ["Ga", 0.0004, 0.3332, 0.0543], ["N", 0.0, 0.5, 0.0678], ["N", 0.1667, 0.8333, 0.0678], ["N", 0.0, 0.0, 0.0678], ["N", 0.1667, 0.3333, 0.0678], ["N", 0.3333, 0.6667, 0.0678], ["N", 0.3333, 0.1667, 0.0678], ["N", 0.5, 0.5, 0.0678], ["N", 0.6667, 0.8333, 0.0678], ["N", 0.5, 0.0, 0.0678], ["N", 0.6667, 0.3333, 0.0678], ["N", 0.8333, 0.6667, 0.0678], ["N", 0.8333, 0.1667, 0.0678], ["Ga", 0.0, 0.5, 0.1089], ["Ga", 0.1667, 0.8333, 0.1089], ["Ga", 0.0, 0.0, 0.1089], ["Ga", 0.1667, 0.3333, 0.1089], ["Ga", 0.3333, 0.6667, 0.1089], ["Ga", 0.3333, 0.1667, 0.1089], ["Ga", 0.5, 0.5, 0.1089], ["Ga", 0.6667, 0.8333, 0.1089], ["Ga", 0.5, 0.0, 0.1089], ["Ga", 0.6667, 0.3333, 0.1089], ["Ga", 0.8333, 0.6667, 0.1089], ["Ga", 0.8333, 0.1667, 0.1089], ["N", 0.1667, 0.6667, 0.1223], ["N", 0.3333, 1.0, 0.1223], ["N", 0.1667, 0.1667, 0.1223], ["N", 0.3333, 0.5, 0.1223], ["N", 0.5, 0.8333, 0.1223], ["N", 0.5, 0.3333, 0.1223], ["N", 0.6667, 0.6667, 0.1223], ["N", 0.8333, 1.0, 0.1223], ["N", 0.6667, 0.1667, 0.1223], ["N", 0.8333, 0.5, 0.1223], ["N", 0.0, 0.8333, 0.1223], ["N", 1.0, 0.3333, 0.1223], ["Ga", 0.1667, 0.6667, 0.1633], ["Ga", 0.3333, 1.0, 0.1633], ["Ga", 0.1667, 0.1667, 0.1633], ["Ga", 0.3333, 0.5, 0.1633], ["Ga", 0.5, 0.8333, 0.1633], ["Ga", 0.5, 0.3333, 0.1633], ["Ga", 0.6667, 0.6667, 0.1633], ["Ga", 0.8333, 1.0, 0.1633], ["Ga", 0.6667, 0.1667, 0.1633], ["Ga", 0.8333, 0.5, 0.1633], ["Ga", 0.0, 0.8333, 0.1633], ["Ga", 1.0, 0.3333, 0.1633], ["N", 0.0, 0.5, 0.1767], ["N", 0.1667, 0.8333, 0.1767], ["N", 0.0, 0.0, 0.1767], ["N", 0.1667, 0.3333, 0.1767], ["N", 0.3333, 0.6667, 0.1767], ["N", 0.3333, 0.1667, 0.1767], ["N", 0.5, 0.5, 0.1767], ["N", 0.6667, 0.8333, 0.1767], ["N", 0.5, 0.0, 0.1767], ["N", 0.6667, 0.3333, 0.1767], ["N", 0.8333, 0.6667, 0.1767], ["N", 0.8333, 0.1667, 0.1767], ["Ga", 0.0, 0.5, 0.2177], ["Ga", 0.1667, 0.8333, 0.2177], ["Ga", 0.0, 0.0, 0.2177], ["Ga", 0.1667, 0.3333, 0.2177], ["Ga", 0.3333, 0.6667, 0.2177], ["Ga", 0.3333, 0.1667, 0.2177], ["Ga", 0.5, 0.5, 0.2177], ["Ga", 0.6667, 0.8333, 0.2177], ["Ga", 0.5, 0.0, 0.2177], ["Ga", 0.6667, 0.3333, 0.2177], ["Ga", 0.8333, 0.6667, 0.2177], ["Ga", 0.8333, 0.1667, 0.2177], ["N", 0.1667, 0.6667, 0.2311], ["N", 0.3333, 1.0, 0.2311], ["N", 0.1667, 0.1667, 0.2311], ["N", 0.3333, 0.5, 0.2311], ["N", 0.5, 0.8333, 0.2311], ["N", 0.5, 0.3333, 0.2311], ["N", 0.6667, 0.6667, 0.2311], ["N", 0.8333, 1.0, 0.2311], ["N", 0.6667, 0.1667, 0.2311], ["N", 0.8333, 0.5, 0.2311], ["N", 0.0, 0.8333, 0.2311], ["N", 1.0, 0.3333, 0.2311], ["H", 0.3333, 1.0, 0.2525], ["H", 0.1667, 0.1667, 0.2525], ["H", 0.3333, 0.5, 0.2525], ["H", 0.5, 0.8333, 0.2525], ["H", 0.6667, 0.6667, 0.2525], ["H", 0.6667, 0.1667, 0.2525], ["H", 0.8333, 0.5, 0.2525], ["H", 0.0, 0.8333, 0.2525], ["H", 1.0, 0.3333, 0.2525], ["O", 0.8253, 0.998, 0.9083], ["In", 0.5217, 0.8424, 0.6495], ["O", 0.3315, 0.6631, 0.9607], ["O", 0.4654, 0.4655, 0.7964], ["O", 0.8172, 0.859, 0.6902], ["O", 0.3262, 0.1624, 0.9629], ["In", 0.5479, 0.0811, 0.7164], ["In", 0.0079, 0.1787, 0.9353], ["In", 0.3682, 0.2838, 0.8248], ["O", 0.011, 0.5105, 0.9626], ["In", 0.4527, 0.3177, 0.7046], ["In", 0.8643, 0.2829, 0.7603], ["Y", 0.2331, 0.7177, 0.7656], ["O", 0.644, 0.3263, 0.625], ["O", 0.7646, 0.5838, 0.798], ["In", 0.149, 0.6713, 0.6514], ["In", 0.5131, 0.6376, 0.8217], ["In", 0.8612, 0.7982, 0.8187], ["O", 0.3215, 0.8302, 0.6763], ["In", 0.8118, 0.0389, 0.6978], ["In", 0.3285, 0.8403, 0.9396], ["In", 0.4091, 0.7418, 0.7115], ["In", 0.1619, 0.5652, 0.8244], ["O", 0.999, 0.1942, 0.68], ["O", 0.0079, 0.6963, 0.6795], ["Y", 0.9395, 0.8353, 0.6555], ["In", 0.3509, 0.0892, 0.7715], ["O", 0.3357, 0.6756, 0.6282], ["O", 0.0044, 0.5, 0.8544], ["O", 0.4711, 0.4707, 0.8529], ["O", 0.2989, 0.3397, 0.682], ["O", 0.6579, 0.1814, 0.9049], ["O", 0.3622, 0.6858, 0.804], ["O", 0.3156, 0.1316, 0.8576], ["Y", 0.99, 0.2048, 0.8205], ["O", 0.9772, 0.8719, 0.7832], ["O", 0.2493, 0.7475, 0.8521], ["In", 0.4725, 0.1321, 0.8833], ["O", 0.3213, 0.1706, 0.6278], ["In", 0.1581, 0.5006, 0.9352], ["O", 0.4984, 0.4891, 0.9622], ["O", 0.2353, 0.1883, 0.7899], ["O", 0.6821, 0.6695, 0.9083], ["O", 0.1499, 0.2553, 0.7401], ["In", 0.8512, 0.5184, 0.9441], ["In", 0.6546, 0.6718, 0.7115], ["O", 0.491, 0.3364, 0.9011], ["Y", 0.2964, 0.4222, 0.7665], ["In", 0.6596, 0.1873, 0.6521], ["O", 0.3753, 0.8908, 0.7325], ["Y", 0.8781, 0.5111, 0.7092], ["O", 0.1628, 0.5055, 0.6742], ["In", 0.6532, 0.4938, 0.6446], ["O", 0.8183, 0.3395, 0.6769], ["O", 0.011, 0.3363, 0.9106], ["Y", 0.5146, 0.6569, 0.9357], ["O", 0.5851, 0.0108, 0.7943], ["O", 0.6001, 0.802, 0.7354], ["O", 0.88, 0.6741, 0.8511], ["O", 0.8408, 0.6835, 0.9607], ["O", 0.3333, 0.5312, 0.9047], ["In", 0.8629, 0.4992, 0.8222], ["In", 0.3268, 0.0108, 0.6498], ["O", 0.733, 0.098, 0.7349], ["O", 0.1905, 0.0092, 0.7408], ["O", 0.0715, 0.6902, 0.7368], ["O", 0.9012, 0.0998, 0.7783], ["O", 0.0292, 0.8683, 0.901], ["In", 0.736, 0.9541, 0.8668], ["O", 0.1644, 0.3421, 0.9602], ["O", 0.5135, 0.2423, 0.8001], ["O", 0.8437, 0.1617, 0.9616], ["In", 0.1033, 0.046, 0.8711], ["Y", 0.6749, 0.5232, 0.8766], ["O", 0.8184, 0.1556, 0.8512], ["Y", 0.6649, 0.0362, 0.935], ["O", 0.0088, 0.5086, 0.626], ["In", 0.6525, 0.1828, 0.822], ["O", 0.3339, 0.9959, 0.9125], ["In", 0.18, 0.0078, 0.9353], ["O", 0.8016, 0.647, 0.7319], ["In", 0.044, 0.6912, 0.8805], ["In", 0.1354, 0.3715, 0.7083], ["O", 0.4967, 0.9947, 0.9634], ["In", 0.6064, 0.4217, 0.7688], ["In", 0.063, 0.0652, 0.7619], ["O", 0.4872, 0.4994, 0.6264], ["O", 0.6876, 0.8094, 0.8053], ["In", 0.1576, 0.1708, 0.653], ["O", 0.1606, 0.8388, 0.6272], ["O", 0.9828, 0.3959, 0.7275], ["O", 0.5244, 0.0314, 0.8522], ["O", 0.2823, 0.5764, 0.7382], ["O", 0.6751, 0.8363, 0.6279], ["O", 0.4965, 0.0059, 0.6281], ["O", 0.6435, 0.4923, 0.6872], ["In", 0.6871, 0.9327, 0.7705], ["O", 0.1663, 0.8439, 0.9615], ["O", 0.4953, 0.8367, 0.9148], ["In", 0.309, 0.352, 0.8849], ["O", 0.1657, 0.2554, 0.8515], ["O", 0.4955, 0.2128, 0.7393], ["O", 0.0028, 0.0116, 0.6274], ["O", 0.4901, 0.4637, 0.7377], ["O", 0.8548, 0.52, 0.9015], ["O", 0.7, 0.3571, 0.8511], ["In", 0.4942, 0.317, 0.9437], ["In", 0.9779, 0.3382, 0.6506], ["O", 0.1662, 0.1672, 0.9092], ["O", 0.1855, 0.6778, 0.9095], ["Y", 0.1744, 0.8679, 0.7081], ["O", 0.5481, 0.7728, 0.8574], ["O", 0.6775, 0.8384, 0.9595], ["O", 0.4809, 0.1594, 0.6813], ["O", 0.9236, 0.9733, 0.8459], ["O", 0.2851, 0.9032, 0.7916], ["O", 0.7833, 0.4198, 0.7542], ["O", 0.0021, 0.0003, 0.9577], ["O", 0.6248, 0.0093, 0.6807], ["O", 0.8235, 0.6605, 0.6265], ["O", 0.1557, 0.9993, 0.6747], ["Y", 0.851, 0.3205, 0.8823], ["In", 0.9243, 0.6764, 0.7661], ["O", 0.6766, 0.3455, 0.9615], ["In", 0.3385, 0.5071, 0.6522], ["O", 0.0474, 0.619, 0.796], ["In", 0.3675, 0.7186, 0.8825], ["In", 0.409, 0.8874, 0.8217], ["O", 0.8174, 0.1784, 0.6274], ["O", 0.1607, 0.3381, 0.6283], ["In", 0.8453, 0.8327, 0.9305], ["O", 0.4897, 0.6744, 0.6802], ["O", 0.1489, 0.4016, 0.8015], ["O", 0.8529, 0.3092, 0.8042]]}, "structure_after_r2scan": {"lattice_angstrom": [[9.567, 5.524, 0.0], [-9.567, 5.524, 0.0], [0.0, 0.0, 47.713]], "sites_fractional": [["Ga", 0.0002, 0.501, 0.5878], ["Ga", 0.1652, 0.8345, 0.5883], ["Ga", 0.9997, 0.002, 0.5893], ["Ga", 0.1652, 0.3329, 0.5882], ["Ga", 0.3333, 0.6679, 0.5882], ["Ga", 0.333, 0.1696, 0.5888], ["Ga", 0.4983, 0.5009, 0.5874], ["Ga", 0.6688, 0.8341, 0.5899], ["Ga", 0.5003, 0.0008, 0.5874], ["Ga", 0.6656, 0.3323, 0.5863], ["Ga", 0.8325, 0.6664, 0.5876], ["Ga", 0.8316, 0.1654, 0.5883], ["N", 0.1677, 0.6691, 0.5748], ["N", 0.333, 0.0017, 0.5752], ["N", 0.1662, 0.1678, 0.5749], ["N", 0.3311, 0.5004, 0.5749], ["N", 0.5005, 0.8338, 0.5751], ["N", 0.4985, 0.3342, 0.5742], ["N", 0.666, 0.6669, 0.5746], ["N", 0.8338, 0.0005, 0.575], ["N", 0.6659, 0.1657, 0.5741], ["N", 0.8336, 0.5003, 0.5743], ["N", 0.9991, 0.8346, 0.5751], ["N", 0.9994, 0.333, 0.5748], ["Ga", 0.167, 0.6673, 0.5339], ["Ga", 0.3333, 0.0004, 0.534], ["Ga", 0.1664, 0.1666, 0.5341], ["Ga", 0.3328, 0.5, 0.5338], ["Ga", 0.5006, 0.8333, 0.5341], ["Ga", 0.4993, 0.3332, 0.5336], ["Ga", 0.6667, 0.6672, 0.5339], ["Ga", 0.8334, 0.9999, 0.5343], ["Ga", 0.6668, 0.1663, 0.5334], ["Ga", 0.8337, 0.5004, 0.5336], ["Ga", 0.9999, 0.8339, 0.534], ["Ga", 0.9999, 0.3331, 0.5339], ["N", 0.0, 0.5, 0.5202], ["N", 0.1667, 0.8333, 0.5202], ["N", 0.0, 0.0, 0.5202], ["N", 0.1667, 0.3333, 0.5202], ["N", 0.3333, 0.6667, 0.5202], ["N", 0.3333, 0.1667, 0.5202], ["N", 0.5, 0.5, 0.5202], ["N", 0.6667, 0.8333, 0.5202], ["N", 0.5, 0.0, 0.5202], ["N", 0.6667, 0.3333, 0.5202], ["N", 0.8333, 0.6667, 0.5202], ["N", 0.8333, 0.1667, 0.5202], ["Ga", 0.0, 0.5, 0.4792], ["Ga", 0.1667, 0.8333, 0.4792], ["Ga", 0.0, 0.0, 0.4792], ["Ga", 0.1667, 0.3333, 0.4792], ["Ga", 0.3333, 0.6667, 0.4792], ["Ga", 0.3333, 0.1667, 0.4792], ["Ga", 0.5, 0.5, 0.4792], ["Ga", 0.6667, 0.8333, 0.4792], ["Ga", 0.5, 0.0, 0.4792], ["Ga", 0.6667, 0.3333, 0.4792], ["Ga", 0.8333, 0.6667, 0.4792], ["Ga", 0.8333, 0.1667, 0.4792], ["N", 0.1667, 0.6667, 0.4658], ["N", 0.3333, 1.0, 0.4658], ["N", 0.1667, 0.1667, 0.4658], ["N", 0.3333, 0.5, 0.4658], ["N", 0.5, 0.8333, 0.4658], ["N", 0.5, 0.3333, 0.4658], ["N", 0.6667, 0.6667, 0.4658], ["N", 0.8333, 1.0, 0.4658], ["N", 0.6667, 0.1667, 0.4658], ["N", 0.8333, 0.5, 0.4658], ["N", 0.0, 0.8333, 0.4658], ["N", 1.0, 0.3333, 0.4658], ["Ga", 0.1667, 0.6667, 0.4248], ["Ga", 0.3333, 1.0, 0.4248], ["Ga", 0.1667, 0.1667, 0.4248], ["Ga", 0.3333, 0.5, 0.4248], ["Ga", 0.5, 0.8333, 0.4248], ["Ga", 0.5, 0.3333, 0.4248], ["Ga", 0.6667, 0.6667, 0.4248], ["Ga", 0.8333, 1.0, 0.4248], ["Ga", 0.6667, 0.1667, 0.4248], ["Ga", 0.8333, 0.5, 0.4248], ["Ga", 0.0, 0.8333, 0.4248], ["Ga", 1.0, 0.3333, 0.4248], ["N", 0.0, 0.5, 0.4113], ["N", 0.1667, 0.8333, 0.4113], ["N", 0.0, 0.0, 0.4113], ["N", 0.1667, 0.3333, 0.4113], ["N", 0.3333, 0.6667, 0.4113], ["N", 0.3333, 0.1667, 0.4113], ["N", 0.5, 0.5, 0.4113], ["N", 0.6667, 0.8333, 0.4113], ["N", 0.5, 0.0, 0.4113], ["N", 0.6667, 0.3333, 0.4113], ["N", 0.8333, 0.6667, 0.4113], ["N", 0.8333, 0.1667, 0.4113], ["Ga", 0.0, 0.5, 0.3703], ["Ga", 0.1667, 0.8333, 0.3703], ["Ga", 0.0, 0.0, 0.3703], ["Ga", 0.1667, 0.3333, 0.3703], ["Ga", 0.3333, 0.6667, 0.3703], ["Ga", 0.3333, 0.1667, 0.3703], ["Ga", 0.5, 0.5, 0.3703], ["Ga", 0.6667, 0.8333, 0.3703], ["Ga", 0.5, 0.0, 0.3703], ["Ga", 0.6667, 0.3333, 0.3703], ["Ga", 0.8333, 0.6667, 0.3703], ["Ga", 0.8333, 0.1667, 0.3703], ["N", 0.1667, 0.6667, 0.3569], ["N", 0.3333, 1.0, 0.3569], ["N", 0.1667, 0.1667, 0.3569], ["N", 0.3333, 0.5, 0.3569], ["N", 0.5, 0.8333, 0.3569], ["N", 0.5, 0.3333, 0.3569], ["N", 0.6667, 0.6667, 0.3569], ["N", 0.8333, 1.0, 0.3569], ["N", 0.6667, 0.1667, 0.3569], ["N", 0.8333, 0.5, 0.3569], ["N", 0.0, 0.8333, 0.3569], ["N", 1.0, 0.3333, 0.3569], ["H", 0.3333, 1.0, 0.3355], ["H", 0.1667, 0.1667, 0.3355], ["H", 0.3333, 0.5, 0.3355], ["H", 0.5, 0.8333, 0.3355], ["H", 0.6667, 0.6667, 0.3355], ["H", 0.6667, 0.1667, 0.3355], ["H", 0.8333, 0.5, 0.3355], ["H", 0.0, 0.8333, 0.3355], ["H", 1.0, 0.3333, 0.3355], ["Ga", 0.0041, 0.5007, 0.0012], ["Ga", 0.1662, 0.8332, 0.9998], ["Ga", 0.9989, 0.9986, 0.9987], ["Ga", 0.1677, 0.3341, 0.9989], ["Ga", 0.334, 0.6656, 0.9997], ["Ga", 0.3304, 0.1624, 0.0016], ["Ga", 0.5001, 0.4979, 0.0007], ["Ga", 0.6686, 0.8341, 0.9984], ["Ga", 0.4989, 0.9988, 0.0011], ["Ga", 0.6689, 0.3324, 0.001], ["Ga", 0.8338, 0.67, 0.9993], ["Ga", 0.8366, 0.1672, 1.0], ["N", 0.1698, 0.6687, 0.0136], ["N", 0.3323, 0.9979, 0.0144], ["N", 0.1637, 0.1654, 0.0129], ["N", 0.3337, 0.4993, 0.0132], ["N", 0.5016, 0.8313, 0.0131], ["N", 0.5003, 0.3308, 0.0135], ["N", 0.6669, 0.667, 0.0129], ["N", 0.8342, 0.9982, 0.013], ["N", 0.6687, 0.1662, 0.0135], ["N", 0.8353, 0.5027, 0.0129], ["N", 0.0001, 0.8345, 0.013], ["N", 0.0016, 0.3334, 0.0138], ["Ga", 0.1677, 0.6675, 0.0544], ["Ga", 0.3331, 0.9994, 0.0548], ["Ga", 0.1654, 0.1665, 0.0541], ["Ga", 0.3329, 0.4998, 0.0542], ["Ga", 0.5005, 0.8326, 0.0541], ["Ga", 0.5001, 0.3331, 0.0546], ["Ga", 0.667, 0.6673, 0.054], ["Ga", 0.8334, 0.9994, 0.0539], ["Ga", 0.6672, 0.1665, 0.0544], ["Ga", 0.8338, 0.5009, 0.0542], ["Ga", 0.0001, 0.8339, 0.0541], ["Ga", 0.0003, 0.3331, 0.0544], ["N", 0.0, 0.5, 0.0678], ["N", 0.1667, 0.8333, 0.0678], ["N", 0.0, 0.0, 0.0678], ["N", 0.1667, 0.3333, 0.0678], ["N", 0.3333, 0.6667, 0.0678], ["N", 0.3333, 0.1667, 0.0678], ["N", 0.5, 0.5, 0.0678], ["N", 0.6667, 0.8333, 0.0678], ["N", 0.5, 0.0, 0.0678], ["N", 0.6667, 0.3333, 0.0678], ["N", 0.8333, 0.6667, 0.0678], ["N", 0.8333, 0.1667, 0.0678], ["Ga", 0.0, 0.5, 0.1089], ["Ga", 0.1667, 0.8333, 0.1089], ["Ga", 0.0, 0.0, 0.1089], ["Ga", 0.1667, 0.3333, 0.1089], ["Ga", 0.3333, 0.6667, 0.1089], ["Ga", 0.3333, 0.1667, 0.1089], ["Ga", 0.5, 0.5, 0.1089], ["Ga", 0.6667, 0.8333, 0.1089], ["Ga", 0.5, 0.0, 0.1089], ["Ga", 0.6667, 0.3333, 0.1089], ["Ga", 0.8333, 0.6667, 0.1089], ["Ga", 0.8333, 0.1667, 0.1089], ["N", 0.1667, 0.6667, 0.1223], ["N", 0.3333, 1.0, 0.1223], ["N", 0.1667, 0.1667, 0.1223], ["N", 0.3333, 0.5, 0.1223], ["N", 0.5, 0.8333, 0.1223], ["N", 0.5, 0.3333, 0.1223], ["N", 0.6667, 0.6667, 0.1223], ["N", 0.8333, 1.0, 0.1223], ["N", 0.6667, 0.1667, 0.1223], ["N", 0.8333, 0.5, 0.1223], ["N", 0.0, 0.8333, 0.1223], ["N", 1.0, 0.3333, 0.1223], ["Ga", 0.1667, 0.6667, 0.1633], ["Ga", 0.3333, 1.0, 0.1633], ["Ga", 0.1667, 0.1667, 0.1633], ["Ga", 0.3333, 0.5, 0.1633], ["Ga", 0.5, 0.8333, 0.1633], ["Ga", 0.5, 0.3333, 0.1633], ["Ga", 0.6667, 0.6667, 0.1633], ["Ga", 0.8333, 1.0, 0.1633], ["Ga", 0.6667, 0.1667, 0.1633], ["Ga", 0.8333, 0.5, 0.1633], ["Ga", 0.0, 0.8333, 0.1633], ["Ga", 1.0, 0.3333, 0.1633], ["N", 0.0, 0.5, 0.1767], ["N", 0.1667, 0.8333, 0.1767], ["N", 0.0, 0.0, 0.1767], ["N", 0.1667, 0.3333, 0.1767], ["N", 0.3333, 0.6667, 0.1767], ["N", 0.3333, 0.1667, 0.1767], ["N", 0.5, 0.5, 0.1767], ["N", 0.6667, 0.8333, 0.1767], ["N", 0.5, 0.0, 0.1767], ["N", 0.6667, 0.3333, 0.1767], ["N", 0.8333, 0.6667, 0.1767], ["N", 0.8333, 0.1667, 0.1767], ["Ga", 0.0, 0.5, 0.2177], ["Ga", 0.1667, 0.8333, 0.2177], ["Ga", 0.0, 0.0, 0.2177], ["Ga", 0.1667, 0.3333, 0.2177], ["Ga", 0.3333, 0.6667, 0.2177], ["Ga", 0.3333, 0.1667, 0.2177], ["Ga", 0.5, 0.5, 0.2177], ["Ga", 0.6667, 0.8333, 0.2177], ["Ga", 0.5, 0.0, 0.2177], ["Ga", 0.6667, 0.3333, 0.2177], ["Ga", 0.8333, 0.6667, 0.2177], ["Ga", 0.8333, 0.1667, 0.2177], ["N", 0.1667, 0.6667, 0.2311], ["N", 0.3333, 1.0, 0.2311], ["N", 0.1667, 0.1667, 0.2311], ["N", 0.3333, 0.5, 0.2311], ["N", 0.5, 0.8333, 0.2311], ["N", 0.5, 0.3333, 0.2311], ["N", 0.6667, 0.6667, 0.2311], ["N", 0.8333, 1.0, 0.2311], ["N", 0.6667, 0.1667, 0.2311], ["N", 0.8333, 0.5, 0.2311], ["N", 0.0, 0.8333, 0.2311], ["N", 1.0, 0.3333, 0.2311], ["H", 0.3333, 1.0, 0.2525], ["H", 0.1667, 0.1667, 0.2525], ["H", 0.3333, 0.5, 0.2525], ["H", 0.5, 0.8333, 0.2525], ["H", 0.6667, 0.6667, 0.2525], ["H", 0.6667, 0.1667, 0.2525], ["H", 0.8333, 0.5, 0.2525], ["H", 0.0, 0.8333, 0.2525], ["H", 1.0, 0.3333, 0.2525], ["O", 0.8254, 0.9952, 0.9082], ["In", 0.5195, 0.838, 0.6498], ["O", 0.3316, 0.6606, 0.9601], ["O", 0.4799, 0.4583, 0.795], ["O", 0.829, 0.8414, 0.6919], ["O", 0.3246, 0.1572, 0.963], ["In", 0.5673, 0.0914, 0.717], ["In", 0.0059, 0.1752, 0.9361], ["In", 0.3982, 0.2796, 0.8222], ["O", 0.0117, 0.5087, 0.9626], ["In", 0.4529, 0.3015, 0.7026], ["In", 0.8519, 0.2539, 0.7588], ["Y", 0.2366, 0.6941, 0.7642], ["O", 0.655, 0.3272, 0.6247], ["O", 0.7836, 0.5792, 0.7945], ["In", 0.157, 0.6667, 0.6514], ["In", 0.5064, 0.6224, 0.8211], ["In", 0.8503, 0.7812, 0.8209], ["O", 0.3341, 0.8288, 0.6748], ["In", 0.817, 0.0208, 0.6958], ["In", 0.3276, 0.8367, 0.939], ["In", 0.4242, 0.7295, 0.7124], ["In", 0.1578, 0.5463, 0.8236], ["O", 0.0036, 0.1847, 0.6801], ["O", 0.0201, 0.6918, 0.6806], ["Y", 0.9559, 0.8271, 0.6556], ["In", 0.3393, 0.0647, 0.7706], ["O", 0.337, 0.6682, 0.6279], ["O", 0.9975, 0.4835, 0.8533], ["O", 0.4697, 0.4649, 0.8519], ["O", 0.3033, 0.3333, 0.6814], ["O", 0.6508, 0.171, 0.9038], ["O", 0.3574, 0.6647, 0.8028], ["O", 0.3102, 0.1579, 0.8594], ["Y", 0.9765, 0.1938, 0.8217], ["O", 0.9854, 0.8807, 0.7901], ["O", 0.2405, 0.7299, 0.8512], ["In", 0.4645, 0.1307, 0.8833], ["O", 0.3243, 0.1657, 0.6274], ["In", 0.1565, 0.4956, 0.9352], ["O", 0.4988, 0.4888, 0.9619], ["O", 0.2468, 0.1788, 0.7894], ["O", 0.6786, 0.6729, 0.9059], ["O", 0.1548, 0.2383, 0.7394], ["In", 0.8499, 0.5106, 0.9438], ["In", 0.6667, 0.6541, 0.7122], ["O", 0.4921, 0.3354, 0.9015], ["Y", 0.3036, 0.4038, 0.7663], ["In", 0.6696, 0.1844, 0.6512], ["O", 0.3861, 0.8714, 0.7328], ["Y", 0.886, 0.4959, 0.7091], ["O", 0.1677, 0.4978, 0.6746], ["In", 0.6598, 0.4922, 0.6445], ["O", 0.8316, 0.3351, 0.6763], ["O", 0.9996, 0.3309, 0.9121], ["Y", 0.5113, 0.6514, 0.9349], ["O", 0.5892, 0.9915, 0.7957], ["O", 0.6041, 0.7703, 0.7373], ["O", 0.8757, 0.6597, 0.8513], ["O", 0.8365, 0.6759, 0.9599], ["O", 0.3295, 0.5215, 0.9037], ["In", 0.8642, 0.4907, 0.821], ["In", 0.3364, 0.0091, 0.6494], ["O", 0.7352, 0.0662, 0.7341], ["O", 0.1337, 0.9423, 0.7454], ["O", 0.0773, 0.6748, 0.7356], ["O", 0.896, 0.0879, 0.7792], ["O", 0.0235, 0.8618, 0.9007], ["In", 0.7248, 0.9424, 0.8682], ["O", 0.1638, 0.3392, 0.9605], ["O", 0.5223, 0.2307, 0.7951], ["O", 0.8395, 0.156, 0.9618], ["In", 0.0821, 0.0434, 0.8732], ["Y", 0.6717, 0.5141, 0.877], ["O", 0.795, 0.14, 0.8506], ["Y", 0.6631, 0.0321, 0.9349], ["O", 0.0146, 0.5051, 0.626], ["In", 0.6478, 0.1712, 0.8211], ["O", 0.3267, 0.9887, 0.9116], ["In", 0.1763, 0.0026, 0.9356], ["O", 0.7946, 0.6059, 0.7377], ["In", 0.0407, 0.6826, 0.8801], ["In", 0.1388, 0.3615, 0.7087], ["O", 0.4953, 0.9904, 0.9631], ["In", 0.633, 0.4291, 0.7655], ["In", 0.0603, 0.0604, 0.7641], ["O", 0.4922, 0.495, 0.6263], ["O", 0.6818, 0.7845, 0.8038], ["In", 0.1623, 0.1645, 0.6528], ["O", 0.1632, 0.8349, 0.6275], ["O", 0.9871, 0.3856, 0.7299], ["O", 0.4919, 0.0345, 0.8487], ["O", 0.2877, 0.5548, 0.737], ["O", 0.6726, 0.8342, 0.6277], ["O", 0.503, 0.0044, 0.6272], ["O", 0.6535, 0.4855, 0.6873], ["In", 0.685, 0.9135, 0.7703], ["O", 0.1664, 0.84, 0.9613], ["O", 0.495, 0.8327, 0.9132], ["In", 0.3028, 0.3396, 0.8829], ["O", 0.1208, 0.2435, 0.8573], ["O", 0.4076, 0.1293, 0.7301], ["O", 0.007, 0.0034, 0.6278], ["O", 0.4915, 0.4391, 0.7366], ["O", 0.8513, 0.5123, 0.901], ["O", 0.6918, 0.3507, 0.8495], ["In", 0.4909, 0.3143, 0.9441], ["In", 0.9873, 0.3335, 0.65], ["O", 0.164, 0.1625, 0.9109], ["O", 0.1819, 0.6717, 0.9092], ["Y", 0.195, 0.8688, 0.7087], ["O", 0.5329, 0.7783, 0.8537], ["O", 0.6735, 0.8328, 0.959], ["O", 0.5018, 0.1634, 0.6787], ["O", 0.9045, 0.9582, 0.847], ["O", 0.2879, 0.8825, 0.7902], ["O", 0.7052, 0.3105, 0.7409], ["O", 0.9982, 0.9943, 0.958], ["O", 0.6347, 0.0057, 0.6805], ["O", 0.8293, 0.6601, 0.6265], ["O", 0.1703, 0.9979, 0.6757], ["Y", 0.8459, 0.3111, 0.8821], ["In", 0.9656, 0.7189, 0.7654], ["O", 0.6739, 0.341, 0.9615], ["In", 0.3439, 0.5021, 0.6521], ["O", 0.0514, 0.6059, 0.7946], ["In", 0.3593, 0.7066, 0.8822], ["In", 0.4094, 0.8674, 0.8215], ["O", 0.8253, 0.1756, 0.6267], ["O", 0.1659, 0.333, 0.628], ["In", 0.8412, 0.8269, 0.9306], ["O", 0.4991, 0.6672, 0.6797], ["O", 0.1493, 0.3808, 0.8018], ["O", 0.8454, 0.3003, 0.8018]]}, "definitions": "The barrier for holes is the channel's valence edge less the insulator's, and that for electrons is the insulator's conduction edge less the channel's. By our own rule, the glass's valence edge passes over one filled level for every 20 anions, which in oxides usually puts it 0.2 to 0.7 eV under the highest, and with nitrogen can put it further. Its conduction edge passes over up to as many empty levels that are spread over fewer than ten atoms.", "run_times": ["r²SCAN and HSE06 on the channel's crystal (4 atoms): 11 s on 16 vCPUs (Intel Xeon).", "melt, quench and vibrations of the glass with PET-MAD, 6 runs (115 atoms): 1,136 to 2,572 s each on 4 vCPUs (AMD EPYC, Intel Xeon).", "r²SCAN relaxation of the glass in the DFT code, 6 runs (115 atoms): 101 to 477 s each on 16 vCPUs (AMD EPYC, Intel Xeon).", "levels of the glass in the DFT code, once with HSE06 and twice with dielectric-dependent PBE0, 6 runs (115 atoms): 324 to 679 s each on 16 vCPUs (AMD EPYC, Intel Xeon).", "melt and quench of the insulator on the channel with PET-MAD, 10 runs (302 atoms): 774 to 1,730 s each on 16 vCPUs (AMD EPYC, Intel Xeon).", "r²SCAN relaxation of the stack in the DFT code, 10 runs (392 atoms): 399 to 1,588 s each on 16 vCPUs (AMD EPYC, Intel Xeon)."]}